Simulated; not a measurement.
{"formula": "GaTe", "space_group": "R3m", "property": "piezoelectric response", "method": {"name": "r²SCAN+rVV10, from the Berry phases and stresses of strained cells, the Born charges and the vibrations at Γ, at 0 K, with the response to a field in r²SCAN", "program": "dft", "known_error": "In our tests of r²SCAN on three crystals like wurtzite, d₃₃ was 2 to 20% from the measured one, and a soft crystal's coefficients, or those whose electrons' and atoms' parts largely cancel, can be much further off."}, "notes": ["The coefficients are the independent ones of one domain, in Voigt's notation, with x along a and y in the plane of a and b. e is for a held strain, and d for a free crystal. Both change sign in the inverted crystal.", "The values leave out spin–orbit coupling.", "The remaining notes are on the crystal's structure and ground state.", "Without spin–orbit coupling, a narrow gap in r²SCAN+rVV10 of a compound of Sb, Te, Hg or Tl can be too wide as well as too narrow."], "caution": "Some of these results are doubtful; see the notes after them.", "values": {"largest_longitudinal_e_C_per_m2": 0.13, "largest_longitudinal_d_pC_per_N": 2.5, "largest_shear_d_pC_per_N": 4.8, "size_of_hydrostatic_d_pC_per_N": 1.9, "largest_longitudinal_g_mV_m_per_N": 34.5, "largest_thickness_coupling_k2_percent": 0.2, "largest_shear_thickness_coupling_k2_percent": 0.5, "largest_clamped_film_e31f_C_per_m2": 0.14, "largest_harvesting_figure_GPa": 0.2, "e_C_per_m2": {"e15": 0.04, "e22": -0.12, "e31": 0.01, "e33": 0.06}, "d_pC_per_N": {"d15": 2.9, "d22": -1.9, "d31": -0.2, "d33": 2.2}, "elastic_constants_GPa": {"C11": 81.8, "C12": 20.7, "C13": 9.6, "C33": 27.6, "C44": 9.6, "C14": 2.6}}, "structure": {"cell": {"a": 4.071, "c": 25.381}, "sites": [["Ga", "3a", 0, 0, 0], ["Ga", "3a", 0, 0, 0.0956], ["Te", "3a", 0, 0, 0.2839], ["Te", "3a", 0, 0, 0.4785]], "relaxed_in": "r²SCAN+rVV10", "starting_structure": "a calculated one from the Alexandria database"}, "ground_state": {"method": "r²SCAN+rVV10", "program": "dft", "energy_above_hull_meV_per_atom": 0, "magnetic_order": "none"}, "notes_on_the_results": {"notes": ["The longitudinal e is largest in size along (x, y, z) = (0.00, −0.98, 0.22), at +0.13 C/m². Of that, +0.49 comes from the electrons with the atoms held, and −0.36 from the atoms' shifts, to which the vibration at 181 cm⁻¹ (65% Ga and 35% Te, by kinetic energy) gives −0.39.", "A plate's most nearly longitudinal thickness vibration has a coupling k² of up to 0.2%, with the plate's normal along (x, y, z) = (0.00, −0.89, 0.46). Along it, the static permittivity with the cell held is 10.8, and the stiffness against stretching is 65 GPa. A shear thickness vibration's k² is up to 0.5%, with the normal along a. Its motion is along (x, y, z) = (0.00, 0.99, 0.12), with an e of 0.13 C/m² in size and a stiffness at zero field of 30.9 GPa. The static permittivity along that normal is 11.7.", "In a film that its substrate holds in the plane, the transverse coefficient e₃₁,f, which is the charge on its faces for a stretch in the plane, is up to 0.14 C/m² in size, with the film's normal along (x, y, z) = (0.00, −0.99, 0.15). With that normal, e₃₁,f is −0.14 C/m² for a stretch along (x, y, z) = (1.00, 0.00, 0.00), against −0.02 for one across that. Of the −0.14, −0.64 comes from the electrons with the atoms held, and +0.50 from the atoms' shifts, to which the vibration at 181 cm⁻¹ (65% Ga and 35% Te, by kinetic energy) gives +0.47. The harvesting figure e₃₁,f²/ε is up to 0.20 GPa, with the normal along (x, y, z) = (0.00, −0.98, 0.21), where the film's relative permittivity is 11.5.", "In size, the largest longitudinal d is 2.5 pC/N, along (x, y, z) = (0.00, −0.87, 0.48). The largest voltage coefficient g of a plate with electrodes on its faces, which is d over the free crystal's permittivity, both along its normal, is 34.5 mV m/N, along c. The largest shear coefficient of any cut is 4.8 pC/N in size, with the field along a, and the shear in a plane that contains the field. The hydrostatic coefficient, which is the polarisation that an equal pressure on all sides gives, is 1.9 pC/N in size. For a field along the polar axis, in whichever sense gives the larger result, the least of the three principal strain coefficients is −0.2 pC/N. That is no further from zero than its error of 0.8 pC/N, so its sign isn't settled.", "The electrons' and the atoms' parts largely cancel, so e and the figures that follow from it are rough."]}, "run_times": {"this_property": ["r²SCAN+rVV10 finite-difference Γ-point phonons with their ground state (4 atoms, 242 k-points): 21 s on 16 vCPUs (AMD EPYC).", "r²SCAN DFPT permittivity and Born charges with their ground state (4 atoms, 242 k-points, 512-point k-mesh for the density and further k-points of its own for the field's response): 96 s on 4 vCPUs (AMD EPYC).", "r²SCAN+rVV10 single point with Berry-phase polarisation, 5 runs (4 atoms, 8×8×8 k-mesh): 20 to 35 s each on 4 vCPUs (AMD EPYC), summing to 2.5 min.", "Together these used 22 vCPU-minutes."]}}